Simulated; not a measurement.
{"formula": "Ca2Ta2O7", "space_group": "Fd-3m", "property": "band gap under pressure", "method": {"name": "r²SCAN, from cells of slightly less and more volume with the shape and atoms relaxed, at 0 K", "program": "dft", "known_error": "In our tests of r²SCAN on nine mostly stiff crystals without moments, the gap's dE/d ln V was on average 1.0 eV from the measured one and its dE/dP 7 meV per GPa, though a soft crystal's error per GPa can be many times that."}, "notes": ["The slopes leave out spin–orbit coupling, which can change them.", "The remaining notes are on the crystal's structure and ground state.", "A real form can lie above another if it is made at high pressure or temperature. DFT can also misrank two forms, as r²SCAN puts rutile above anatase, and hcp Co above bcc.", "The gap in r²SCAN is typically 20 to 30% too narrow, by our tests."], "caution": "Some of these results are doubtful; see the notes after them.", "values": {"gap_slope_with_pressure_meV_per_GPa": 3.3, "gap_slope_with_log_volume_eV": -0.55, "least_direct_gap_slope_with_log_volume_eV": -0.55, "hydrostatic_bulk_modulus_GPa": 164}, "structure": {"origin_choice": 2, "cell": {"a": 10.432}, "sites": [["Ca", "16c", 0, 0, 0], ["Ta", "16d", 0.5, 0.5, 0.5], ["O", "8a", 0.125, 0.125, 0.125], ["O", "48f", 0.4326, 0.125, 0.125]], "relaxed_in": "r²SCAN", "starting_structure": "a measured one from the Crystallography Open Database"}, "ground_state": {"method": "r²SCAN", "program": "dft", "energy_above_hull_meV_per_atom": 15, "band_gap_eV": 2.77, "band_gap_with_spin_orbit_eV": 2.72, "magnetic_order": "none"}, "notes_on_the_results": {"notes": ["With 2% less and more volume (steps of 0.02 in ln V), and the shape and atoms relaxed, the pressure changes by +3.40 and −3.16 GPa, which is a bulk modulus of 164 GPa.", "The r²SCAN gap changes by +10 meV when squeezed and by −12 meV when stretched, so dE/d ln V is −0.55 eV and dE/dP is 3.3 meV per GPa.", "The gap stays direct, so the least direct gap has nearly the same slope.", "A slope of under 1 eV in the volume is within the method's error, so even its sign is unsure.", "The remaining notes are on the crystal's structure and ground state.", "The crystal lies 15 meV per atom above another structure of this formula, one built by analogy with a form of Ca₂Nb₂O₇, in space group P2_1."]}, "run_times": {"this_property": ["r²SCAN relaxation in a fixed cell, 3 runs (22 atoms, 5×5×5 k-mesh): from 5 s (1 step) to 14 s (3 steps) on 16 vCPUs, summing to 31 s.", "r²SCAN single point with band energies, 3 runs (22 atoms, bands at 8 k-points): from 9 s (3×3×3 k-mesh) to 11 s (4×4×4 k-mesh) on 4 vCPUs (Intel Xeon), summing to 29 s.", "Together these used 10 vCPU-minutes."]}}